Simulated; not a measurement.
{"formula": "ZrGeTe4", "space_group": "Cmc2_1", "property": "relaxed structure and ground state", "method": {"name": "PBE", "program": "dft", "in_general": "The crystal is relaxed with density functional theory in a plane-wave PAW code, using PBE, a GGA functional, with spin. DFT starts from a learned potential's guess (PET-MAD or PET-OMat) where that lies near the starting structure, and from the starting structure too where the guess goes far. A few collinear magnetic orders are tried wherever a moment survives, and the relaxation keeps the starting symmetry unless such an order lowers it. All this is at 0 K, for perfectly ordered crystals, without zero-point energy, spin–orbit coupling, a Hubbard U or long-range dispersion forces.", "caveats": ["Spin–orbit coupling, which is left out, may narrow or close this gap. In our tests on 257 tellurides, pooled over methods from PBE and r²SCAN to hybrids and G₀W₀, it took 0.2 eV off the gap in the median, and up to 0.6."]}, "values": {"volume_Å3_per_atom": 32.19, "density_g_per_cm3": 5.8, "formation_energy_eV_per_atom": -0.523, "band_gap_eV": 0.43, "least_direct_gap_eV": 0.55, "magnetic_order": "none"}, "structure": {"cell": {"a": 4.028, "b": 17.232, "c": 11.132}, "sites": [["Zr", "4a", 0, 0.1572, 0], ["Ge", "4a", 0, 0.2705, 0.1904], ["Te", "4a", 0, 0.1263, 0.7264], ["Te", "4a", 0, 0.2246, 0.4253], ["Te", "4a", 0, 0.3924, 0.6859], ["Te", "4a", 0, 0.4685, 0.4678]], "relaxed_in": "PBE", "starting_structure": "a measured one from the Crystallography Open Database", "before_relaxation": {"space_group": "Cmc2_1", "cell": {"a": 3.979, "b": 15.93, "c": 10.996}, "sites": [["Zr", "4a", 0, 0.1516, 0], ["Ge", "4a", 0, 0.2722, 0.1904], ["Te", "4a", 0, 0.1187, 0.7267], ["Te", "4a", 0, 0.221, 0.4236], ["Te", "4a", 0, 0.4, 0.6875], ["Te", "4a", 0, 0.4846, 0.4709]]}}, "measured": ["Measured at 150 K: a = 3.979 Å, b = 15.930 Å and c = 10.996 Å (Lee et al., Acta Crystallographica E, 2007; COD 2215468). The relaxed volume is 10.9% larger. In the measured cell, the relaxed fractional coordinates put every atom within 0.26 Å of its measured place."], "notes_on_the_results": {"notes": ["Relaxed ZrGeTe₄: space group Cmc2_1, 12 atoms in the primitive cell, 32.19 Å³ per atom, 5.80 g/cm³", "Neighbours: Zr has 1 Ge at 2.88 Å and 7 Te (4 at 2.98, 2 at 3.01 and 1 at 3.09 Å). Ge has 5 Te (2 at 2.72, 1 at 2.73 and 2 at 3.45 Å) and 1 Zr at 2.88 Å [2 more Te at 3.57 Å]. Te1 has 2 Ge at 2.72 Å (96° apart) and 1 Zr at 3.09 Å. Te2 has 1 Ge at 2.73 Å and 2 Zr at 2.98 Å. Te3 has 1 Te at 2.76 Å, 2 Zr at 3.01 Å and 2 Ge at 3.45 Å. Te4 has 1 Te at 2.76 Å and 2 Zr at 2.98 Å.", "The strongest bonds, judged by their lengths, form layers, and the shortest contact between those is Te–Te at 3.95 Å.", "DFT ends in this structure both from the starting structure and from a learned potential's guess.", "Formation energy: −0.523 eV per atom, from hcp Zr (space group P6_3/mmc), Ge (space group Fd-3m) and trigonal Te (space group P3_121).", "Magnetism: no moments survive from a start with parallel spins.", "Band gap (PBE): 0.43 eV, indirect, from the zone-boundary point k = (0, 1, 0) to the zone-boundary point k = (0, 0, 0.5). The least direct gap is 0.55 eV, at the zone-boundary point k = (0, 1, 0). Spin–orbit coupling, which is left out, may narrow or close this gap. In our tests on 257 tellurides, pooled over methods from PBE and r²SCAN to hybrids and G₀W₀, it took 0.2 eV off the gap in the median, and up to 0.6. Here k is in the reciprocal axes of the conventional cell."]}, "run_times": {"this_calculation": ["PBE single point, 4 runs (12 atoms): from 19 s to 52 s (both of those: 160 k-points) on 4 vCPUs, summing to 2.1 min.", "PBE relaxation, 3 runs (12 atoms): from 11 s (24 k-points, 5 steps) to 45 s (81 k-points, 9 steps) on 4 vCPUs (AMD EPYC), summing to 78 s.", "PBE relaxation (12 atoms, 120 k-points, 2 steps): 13 s on 16 vCPUs (AMD EPYC).", "PBE single point with band energies (12 atoms, 81 k-points, bands at 107 k-points): 20 s on 16 vCPUs (AMD EPYC).", "PBE single point with band energies, 2 runs (12 atoms, 81 k-points): 34 s (bands at 23 k-points) and 45 s (bands at 39 k-points) on 4 vCPUs (Intel Xeon).", "Together these used 28 vCPU-minutes."]}}